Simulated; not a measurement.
{"formula": "Ni5Pt2GaSi2", "space_group": "P4/mbm", "property": "relaxed structure and formation energy", "method": {"name": "r²SCAN", "program": "dft", "known_error": "On alloys and other crystals with few anions or none in our tests, it missed measured formation enthalpies by 0.05 eV per atom and volumes by 1.5% on average. Its competing phases and elements may have used any of our builds. Put on one zero, their energies agreed within 0.13 meV per atom in nine of ten, but about one magnetic run in fifty ended in another state."}, "notes": ["A learned potential took the relaxation's first steps, and DFT finished it. No distortion of lower symmetry was looked for, except any that an order of spins or orbitals brings, so the crystal may be unstable against one.", "The values with spin–orbit coupling rest on a further run, with no atom moved. All the others leave it out.", "The hull is built from a list of measured and predicted phases of these elements, in the same method. Most of those were relaxed by a learned potential and then loosely by DFT, which in a few left the potential's cell as it was.", "In our tests the cohesive energies of 22 transition metals missed by 0.4 eV per atom on average, and a compound carries its elements' errors in proportion.", "The states at the Fermi level are averaged over about 0.1 eV.", "A label such as Ni1 counts that element's sites, in the structure's order.", "Our list of phases has no other structure of this formula, so none was compared."], "structure": {"cell": {"a": 8.245, "c": 3.561}, "sites": [["Ni", "2c", 0, 0.5, 0.5], ["Ni", "8j", 0.0728, 0.201, 0.5], ["Pt", "4g", 0.1696, 0.6696, 0], ["Ga", "2a", 0, 0, 0], ["Si", "4g", 0.3733, 0.8733, 0]], "relaxed_in": "r²SCAN", "before_relaxation": {"source": "a calculated one from the Alexandria database", "space_group": "P4/mbm", "cell": {"a": 8.34, "c": 3.594}, "sites": [["Ni", "2c", 0, 0.5, 0.5], ["Ni", "8j", 0.073, 0.2012, 0.5], ["Pt", "4g", 0.1696, 0.6696, 0], ["Ga", "2a", 0, 0, 0], ["Si", "4g", 0.3732, 0.8732, 0]]}}, "values": {"formation_energy_eV_per_atom": -0.444, "energy_above_hull_meV_per_atom": 82, "cohesive_energy_eV_per_atom": 5.12, "band_gap_eV": 0.0, "states_at_fermi_level_per_eV_per_atom": 0.42, "unenhanced_sommerfeld_coefficient_mJ_per_K2_per_mol_of_atoms": 0.99, "density_g_per_cm3": 11.1, "volume_Å3_per_atom": 12.11, "magnetic_order": "none", "formation_energy_with_spin_orbit_eV_per_atom": -0.435, "band_gap_with_spin_orbit_eV": 0.0, "states_at_fermi_level_with_spin_orbit_per_eV_per_atom": 0.42, "dimensions_of_bonding": 3, "is_polar": false, "nearest_neighbours_Å": {"Ni–Si": 2.31, "Pt–Si": 2.38, "Ni–Ga": 2.51}, "neighbours": {"Ni1": "4 Si at 2.31 Å, 4 Ni at 2.54 Å and 4 Pt at 2.66 Å", "Ni2": "2 Si at 2.32 Å, 4 Ni (2 at 2.49, 1 at 2.54 and 1 at 2.64 Å), 2 Ga at 2.51 Å and 4 Pt (2 at 2.78 and 2 at 2.88 Å)", "Pt": "3 Si (1 at 2.38 and 2 at 2.47 Å), 10 Ni (2 at 2.66, 4 at 2.78 and 4 at 2.88 Å) and 2 Ga at 3.06 Å", "Ga": "8 Ni at 2.51 Å and 4 Pt at 3.06 Å", "Si": "6 Ni (2 at 2.31 and 4 at 2.32 Å) and 3 Pt (1 at 2.38 and 2 at 2.47 Å)"}, "shortest_distances_of_other_pairs_Å": {"Si–Si": 2.95, "Ga–Si": 3.25, "Pt–Pt": 3.56, "Ga–Ga": 3.56}, "lowest_mixture_of_other_formulas": [{"formula": "Ni3Si", "space_group": "Pm-3m", "share_of_atoms": 0.667, "formation_energy_eV_per_atom": -0.437, "structure_is_from": "the Materials Project"}, {"formula": "Pt4GaSi", "space_group": "P4/mmm", "share_of_atoms": 0.2, "formation_energy_eV_per_atom": -0.701, "structure_is_by_analogy": true}, {"formula": "PtGa", "space_group": "P6_3/mmc", "share_of_atoms": 0.133, "formation_energy_eV_per_atom": -0.708, "structure_is_from": "Alexandria"}], "energy_above_that_mixture_meV_per_atom": 82}, "notes_on_the_results": {"notes": ["The formation energy is relative to ferromagnetic fcc Ni, fcc Pt, α-Ga and diamond Si.", "No lower state came from starting with parallel or opposed spins."]}, "run_times": {"relaxation_and_ground_state": ["The learned potential PET-OMat, first guess at the structure, which DFT may not use (20 atoms): 13 s on 4 vCPUs (AMD EPYC).", "r²SCAN single point, 6 runs (20 atoms): from 20 s (126 k-points, light settings) to 40 s (126 k-points, spin-polarised, light settings) on 4 vCPUs (Intel Xeon), summing to 3.3 min.", "r²SCAN single point, 6 runs: from 8 s (20 atoms, 126 k-points, spin-polarised, light settings) to 34 s (40 atoms, 72 k-points, spin-polarised, light settings) on 16 vCPUs, summing to 2.1 min.", "r²SCAN relaxation (20 atoms, 192 k-points, 5 steps): 15 s on 16 vCPUs (Intel Xeon).", "r²SCAN single point with band energies (20 atoms, 192 k-points, bands at 118 k-points): 28 s on 16 vCPUs (Intel Xeon).", "r²SCAN single point with density of states (20 atoms, 108 k-points, 864-point k-mesh for the density of states): 15 s on 16 vCPUs (Intel Xeon).", "r²SCAN+SOC single point with density of states (20 atoms, 108 k-points, 864-point k-mesh for the density of states): 3.2 min on 16 vCPUs (Intel Xeon).", "Together these used 1.9 vCPU-hours."]}}